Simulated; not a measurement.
{"material": "amorphous Zr₀.₈Ca₀.₂O₁.₈ on GaN", "family": "amorphous insulators on GaN and silicon carbide", "design": {"channel": "GaN", "host": "Zr", "guest": "Ca", "share": 0.2, "nitrogen": 0}, "what": "one periodic stack of amorphous Zr₀.₈Ca₀.₂O₁.₈ and GaN(0001), with two interfaces", "formula": "Ca8Ga120Zr32H18N120O81", "method": "Quenched from the melt with the learned potential PET-MAD, and partly relaxed in r²SCAN with the channel's inner planes held. The barriers use this stack's line-up, HSE06 edges for the channel, and dielectric-dependent PBE0 edges for the vibrating glass. The channel is two mirrored halves, whose backs are capped with hydrogen and face each other across a gap.", "check_against_measurements": {"summary": "Barriers for holes were compared with 18 photoemission values from three groups, mostly of simple oxides on GaN. A change of insulator within one group's values was 0.63 eV off, against 1.03 eV for predicting no change, but among the metal oxides alone it was hardly better than predicting no change. Barriers for electrons failed the same check (1.6 eV off, no better than no change), and oxynitrides, the interface's own dipole and the other properties are unchecked.", "properties": {"barrier for holes": {"bar": "missed, with an error in a change of 0.63 eV, where 0.5 was allowed and predicting no change gives 1.03", "least_change_taken_as_resolved": "0.65 eV"}}, "failed": {"barrier for electrons": "an error in a change of 1.63 eV, against a bar of 0.50 and 1.60 for predicting no change"}}, "known_limit": "Against 12 measured cases on GaN and SiC, ten of this method's conduction edges were within about 0.8 eV, as often high as low. MgO's was about 3 eV too low, and that of an oxide of Al and Ti 1.5 eV too high. So a change in the barrier for electrons between insulators was no better than predicting none.", "caveats": ["By our own rule, a cell is partly crystallised if its cations' strongest Bragg peak is over half a perfect crystal's. Glassy ones have 0.15 to 0.4 of it, and some lie between.", "The hybrid's gaps of these glasses can miss those of real films by about 2 eV either way. Silica's is 9.9 eV against a measured 8.9 (Afanas'ev and Stesmans, 2000), and MgO's barriers on GaN are 2.3 eV for holes and 0.1 for electrons, against a measured 1.2 and 2.8 (Supardan and colleagues, 2019)."], "against_photoemission": "This very pair wasn't compared. In the check's ZrO₂ on GaN, the insulator's conduction edge over the channel's valence edge is 0.32 eV below one group's measured value, and the barrier for holes is 0.75 eV above one group's measured value. This design may miss by another amount.", "quench_ps": 13.8, "partly_crystallised": false, "strongest_bragg_peak_of_the_cations": 0.265, "barriers_ev": {"electrons": 1.76, "holes": 0.903}, "r2scan_gap_at_one_k_point_ev": 2.425, "largest_force_left_ev_angstrom": 0.347, "structure_from_learned_potential": {"lattice_angstrom": [[9.567, 5.524, 0.0], [-9.567, 5.524, 0.0], [0.0, 0.0, 46.611]], "sites_fractional": [["Ga", 0.0018, 0.5019, 0.603], ["Ga", 0.1672, 0.8347, 0.6008], ["Ga", 0.0063, 0.0052, 0.6034], ["Ga", 0.1638, 0.3339, 0.6017], ["Ga", 0.3346, 0.6655, 0.6035], ["Ga", 0.334, 0.1673, 0.6029], ["Ga", 0.5015, 0.5036, 0.6018], ["Ga", 0.6706, 0.8371, 0.6025], ["Ga", 0.4958, 0.9966, 0.6011], ["Ga", 0.6685, 0.3358, 0.5933], ["Ga", 0.8332, 0.6705, 0.6004], ["Ga", 0.8337, 0.1703, 0.6053], ["N", 0.1687, 0.6668, 0.5885], ["N", 0.3322, 0.0013, 0.5874], ["N", 0.1706, 0.171, 0.5882], ["N", 0.3343, 0.5008, 0.5884], ["N", 0.5018, 0.8321, 0.5886], ["N", 0.5006, 0.3362, 0.5882], ["N", 0.6663, 0.6686, 0.5877], ["N", 0.8372, 0.0055, 0.5896], ["N", 0.6656, 0.1659, 0.5886], ["N", 0.8357, 0.5035, 0.5874], ["N", 0.0008, 0.8363, 0.588], ["N", 0.9966, 0.3345, 0.5886], ["Ga", 0.1676, 0.6666, 0.5466], ["Ga", 0.333, 0.0003, 0.546], ["Ga", 0.1669, 0.1671, 0.5466], ["Ga", 0.333, 0.5003, 0.5465], ["Ga", 0.5001, 0.8321, 0.5466], ["Ga", 0.4975, 0.3335, 0.5454], ["Ga", 0.6663, 0.6672, 0.5461], ["Ga", 0.8343, 0.001, 0.5473], ["Ga", 0.6671, 0.1642, 0.5457], ["Ga", 0.8361, 0.5025, 0.5451], ["Ga", 0.0007, 0.8348, 0.5462], ["Ga", 0.9992, 0.3331, 0.5468], ["N", 0.0, 0.5, 0.5325], ["N", 0.1667, 0.8333, 0.5325], ["N", 0.0, 0.0, 0.5325], ["N", 0.1667, 0.3333, 0.5325], ["N", 0.3333, 0.6667, 0.5325], ["N", 0.3333, 0.1667, 0.5325], ["N", 0.5, 0.5, 0.5325], ["N", 0.6667, 0.8333, 0.5325], ["N", 0.5, 0.0, 0.5325], ["N", 0.6667, 0.3333, 0.5325], ["N", 0.8333, 0.6667, 0.5325], ["N", 0.8333, 0.1667, 0.5325], ["Ga", 0.0, 0.5, 0.4905], ["Ga", 0.1667, 0.8333, 0.4905], ["Ga", 0.0, 0.0, 0.4905], ["Ga", 0.1667, 0.3333, 0.4905], ["Ga", 0.3333, 0.6667, 0.4905], ["Ga", 0.3333, 0.1667, 0.4905], ["Ga", 0.5, 0.5, 0.4905], ["Ga", 0.6667, 0.8333, 0.4905], ["Ga", 0.5, 0.0, 0.4905], ["Ga", 0.6667, 0.3333, 0.4905], ["Ga", 0.8333, 0.6667, 0.4905], ["Ga", 0.8333, 0.1667, 0.4905], ["N", 0.1667, 0.6667, 0.4768], ["N", 0.3333, 1.0, 0.4768], ["N", 0.1667, 0.1667, 0.4768], ["N", 0.3333, 0.5, 0.4768], ["N", 0.5, 0.8333, 0.4768], ["N", 0.5, 0.3333, 0.4768], ["N", 0.6667, 0.6667, 0.4768], ["N", 0.8333, 1.0, 0.4768], ["N", 0.6667, 0.1667, 0.4768], ["N", 0.8333, 0.5, 0.4768], ["N", 0.0, 0.8333, 0.4768], ["N", 1.0, 0.3333, 0.4768], ["Ga", 0.1667, 0.6667, 0.4348], ["Ga", 0.3333, 1.0, 0.4348], ["Ga", 0.1667, 0.1667, 0.4348], ["Ga", 0.3333, 0.5, 0.4348], ["Ga", 0.5, 0.8333, 0.4348], ["Ga", 0.5, 0.3333, 0.4348], ["Ga", 0.6667, 0.6667, 0.4348], ["Ga", 0.8333, 1.0, 0.4348], ["Ga", 0.6667, 0.1667, 0.4348], ["Ga", 0.8333, 0.5, 0.4348], ["Ga", 0.0, 0.8333, 0.4348], ["Ga", 1.0, 0.3333, 0.4348], ["N", 0.0, 0.5, 0.4211], ["N", 0.1667, 0.8333, 0.4211], ["N", 0.0, 0.0, 0.4211], ["N", 0.1667, 0.3333, 0.4211], ["N", 0.3333, 0.6667, 0.4211], ["N", 0.3333, 0.1667, 0.4211], ["N", 0.5, 0.5, 0.4211], ["N", 0.6667, 0.8333, 0.4211], ["N", 0.5, 0.0, 0.4211], ["N", 0.6667, 0.3333, 0.4211], ["N", 0.8333, 0.6667, 0.4211], ["N", 0.8333, 0.1667, 0.4211], ["Ga", 0.0, 0.5, 0.3791], ["Ga", 0.1667, 0.8333, 0.3791], ["Ga", 0.0, 0.0, 0.3791], ["Ga", 0.1667, 0.3333, 0.3791], ["Ga", 0.3333, 0.6667, 0.3791], ["Ga", 0.3333, 0.1667, 0.3791], ["Ga", 0.5, 0.5, 0.3791], ["Ga", 0.6667, 0.8333, 0.3791], ["Ga", 0.5, 0.0, 0.3791], ["Ga", 0.6667, 0.3333, 0.3791], ["Ga", 0.8333, 0.6667, 0.3791], ["Ga", 0.8333, 0.1667, 0.3791], ["N", 0.1667, 0.6667, 0.3653], ["N", 0.3333, 1.0, 0.3653], ["N", 0.1667, 0.1667, 0.3653], ["N", 0.3333, 0.5, 0.3653], ["N", 0.5, 0.8333, 0.3653], ["N", 0.5, 0.3333, 0.3653], ["N", 0.6667, 0.6667, 0.3653], ["N", 0.8333, 1.0, 0.3653], ["N", 0.6667, 0.1667, 0.3653], ["N", 0.8333, 0.5, 0.3653], ["N", 0.0, 0.8333, 0.3653], ["N", 1.0, 0.3333, 0.3653], ["H", 0.3333, 1.0, 0.3435], ["H", 0.1667, 0.1667, 0.3435], ["H", 0.3333, 0.5, 0.3435], ["H", 0.5, 0.8333, 0.3435], ["H", 0.6667, 0.6667, 0.3435], ["H", 0.6667, 0.1667, 0.3435], ["H", 0.8333, 0.5, 0.3435], ["H", 0.0, 0.8333, 0.3435], ["H", 1.0, 0.3333, 0.3435], ["Ga", 1.0, 0.4987, 0.0003], ["Ga", 0.1691, 0.832, 0.9989], ["Ga", 0.9963, 0.9941, 0.9998], ["Ga", 0.1667, 0.3317, 0.0072], ["Ga", 0.3366, 0.667, 0.9983], ["Ga", 0.3369, 0.1638, 0.0006], ["Ga", 0.5022, 0.5007, 0.0012], ["Ga", 0.67, 0.8338, 0.9995], ["Ga", 0.5012, 0.9951, 0.9983], ["Ga", 0.6667, 0.3323, 0.0002], ["Ga", 0.836, 0.6634, 0.9994], ["Ga", 0.8334, 0.1635, 0.9993], ["N", 0.1693, 0.6654, 0.0128], ["N", 0.3356, 0.9971, 0.0136], ["N", 0.1668, 0.163, 0.0128], ["N", 0.3331, 0.5004, 0.0141], ["N", 0.5015, 0.8304, 0.0135], ["N", 0.4998, 0.3319, 0.0145], ["N", 0.6705, 0.6675, 0.0132], ["N", 0.834, 0.9984, 0.0144], ["N", 0.6661, 0.1638, 0.0127], ["N", 0.8335, 0.497, 0.0144], ["N", 0.0028, 0.8314, 0.0137], ["N", 0.9995, 0.3314, 0.0142], ["Ga", 0.1674, 0.6671, 0.055], ["Ga", 0.3338, 0.9988, 0.0553], ["Ga", 0.1666, 0.1641, 0.0562], ["Ga", 0.335, 0.5023, 0.0565], ["Ga", 0.5005, 0.8334, 0.0552], ["Ga", 0.5005, 0.3331, 0.0559], ["Ga", 0.6683, 0.6678, 0.0553], ["Ga", 0.8331, 0.9995, 0.0557], ["Ga", 0.666, 0.1659, 0.055], ["Ga", 0.8331, 0.4999, 0.0558], ["Ga", 0.0005, 0.8326, 0.0554], ["Ga", 0.9979, 0.333, 0.0565], ["N", 0.0, 0.5, 0.0695], ["N", 0.1667, 0.8333, 0.0695], ["N", 0.0, 0.0, 0.0695], ["N", 0.1667, 0.3333, 0.0695], ["N", 0.3333, 0.6667, 0.0695], ["N", 0.3333, 0.1667, 0.0695], ["N", 0.5, 0.5, 0.0695], ["N", 0.6667, 0.8333, 0.0695], ["N", 0.5, 0.0, 0.0695], ["N", 0.6667, 0.3333, 0.0695], ["N", 0.8333, 0.6667, 0.0695], ["N", 0.8333, 0.1667, 0.0695], ["Ga", 0.0, 0.5, 0.1114], ["Ga", 0.1667, 0.8333, 0.1114], ["Ga", 0.0, 0.0, 0.1114], ["Ga", 0.1667, 0.3333, 0.1114], ["Ga", 0.3333, 0.6667, 0.1114], ["Ga", 0.3333, 0.1667, 0.1114], ["Ga", 0.5, 0.5, 0.1114], ["Ga", 0.6667, 0.8333, 0.1114], ["Ga", 0.5, 0.0, 0.1114], ["Ga", 0.6667, 0.3333, 0.1114], ["Ga", 0.8333, 0.6667, 0.1114], ["Ga", 0.8333, 0.1667, 0.1114], ["N", 0.1667, 0.6667, 0.1252], ["N", 0.3333, 1.0, 0.1252], ["N", 0.1667, 0.1667, 0.1252], ["N", 0.3333, 0.5, 0.1252], ["N", 0.5, 0.8333, 0.1252], ["N", 0.5, 0.3333, 0.1252], ["N", 0.6667, 0.6667, 0.1252], ["N", 0.8333, 1.0, 0.1252], ["N", 0.6667, 0.1667, 0.1252], ["N", 0.8333, 0.5, 0.1252], ["N", 0.0, 0.8333, 0.1252], ["N", 1.0, 0.3333, 0.1252], ["Ga", 0.1667, 0.6667, 0.1672], ["Ga", 0.3333, 1.0, 0.1672], ["Ga", 0.1667, 0.1667, 0.1672], ["Ga", 0.3333, 0.5, 0.1672], ["Ga", 0.5, 0.8333, 0.1672], ["Ga", 0.5, 0.3333, 0.1672], ["Ga", 0.6667, 0.6667, 0.1672], ["Ga", 0.8333, 1.0, 0.1672], ["Ga", 0.6667, 0.1667, 0.1672], ["Ga", 0.8333, 0.5, 0.1672], ["Ga", 0.0, 0.8333, 0.1672], ["Ga", 1.0, 0.3333, 0.1672], ["N", 0.0, 0.5, 0.1809], ["N", 0.1667, 0.8333, 0.1809], ["N", 0.0, 0.0, 0.1809], ["N", 0.1667, 0.3333, 0.1809], ["N", 0.3333, 0.6667, 0.1809], ["N", 0.3333, 0.1667, 0.1809], ["N", 0.5, 0.5, 0.1809], ["N", 0.6667, 0.8333, 0.1809], ["N", 0.5, 0.0, 0.1809], ["N", 0.6667, 0.3333, 0.1809], ["N", 0.8333, 0.6667, 0.1809], ["N", 0.8333, 0.1667, 0.1809], ["Ga", 0.0, 0.5, 0.2229], ["Ga", 0.1667, 0.8333, 0.2229], ["Ga", 0.0, 0.0, 0.2229], ["Ga", 0.1667, 0.3333, 0.2229], ["Ga", 0.3333, 0.6667, 0.2229], ["Ga", 0.3333, 0.1667, 0.2229], ["Ga", 0.5, 0.5, 0.2229], ["Ga", 0.6667, 0.8333, 0.2229], ["Ga", 0.5, 0.0, 0.2229], ["Ga", 0.6667, 0.3333, 0.2229], ["Ga", 0.8333, 0.6667, 0.2229], ["Ga", 0.8333, 0.1667, 0.2229], ["N", 0.1667, 0.6667, 0.2366], ["N", 0.3333, 1.0, 0.2366], ["N", 0.1667, 0.1667, 0.2366], ["N", 0.3333, 0.5, 0.2366], ["N", 0.5, 0.8333, 0.2366], ["N", 0.5, 0.3333, 0.2366], ["N", 0.6667, 0.6667, 0.2366], ["N", 0.8333, 1.0, 0.2366], ["N", 0.6667, 0.1667, 0.2366], ["N", 0.8333, 0.5, 0.2366], ["N", 0.0, 0.8333, 0.2366], ["N", 1.0, 0.3333, 0.2366], ["H", 0.3333, 1.0, 0.2585], ["H", 0.1667, 0.1667, 0.2585], ["H", 0.3333, 0.5, 0.2585], ["H", 0.5, 0.8333, 0.2585], ["H", 0.6667, 0.6667, 0.2585], ["H", 0.6667, 0.1667, 0.2585], ["H", 0.8333, 0.5, 0.2585], ["H", 0.0, 0.8333, 0.2585], ["H", 1.0, 0.3333, 0.2585], ["Zr", 0.1961, 0.0695, 0.6721], ["O", 0.1603, 0.8247, 0.6408], ["O", 0.8839, 0.3783, 0.9036], ["O", 0.1216, 0.6071, 0.7785], ["Zr", 0.6709, 0.6759, 0.6663], ["O", 0.3587, 0.3397, 0.9068], ["O", 0.611, 0.627, 0.8069], ["O", 0.8514, 0.1561, 0.9612], ["O", 0.9563, 0.9643, 0.8114], ["O", 0.9298, 0.2045, 0.7204], ["O", 0.8915, 0.7243, 0.8058], ["Ca", 0.8618, 0.0264, 0.6686], ["O", 0.2457, 0.9299, 0.8543], ["O", 0.8229, 0.7131, 0.8576], ["Zr", 0.4862, 0.3492, 0.9388], ["O", 0.8381, 0.8303, 0.9133], ["Ca", 0.9451, 0.3518, 0.6744], ["O", 0.8096, 0.6386, 0.6938], ["Zr", 0.1385, 0.2629, 0.7211], ["O", 0.6694, 0.8496, 0.9596], ["O", 0.8214, 0.1778, 0.6443], ["O", 0.0864, 0.868, 0.7503], ["O", 0.7418, 0.3548, 0.6907], ["Ca", 0.4068, 0.9739, 0.7352], ["O", 0.4962, 0.6165, 0.6926], ["Zr", 0.1861, 0.1607, 0.89], ["O", 0.9099, 0.9655, 0.7544], ["O", 0.0382, 0.0258, 0.6422], ["O", 0.8092, 0.4851, 0.7921], ["O", 0.4831, 0.9678, 0.9586], ["Zr", 0.558, 0.7898, 0.7207], ["O", 0.9593, 0.546, 0.7347], ["Zr", 0.0295, 0.8495, 0.8396], ["O", 0.7502, 0.8409, 0.7001], ["Zr", 0.6167, 0.9971, 0.8663], ["Zr", 0.7615, 0.4764, 0.7226], ["O", 0.9932, 0.4873, 0.9612], ["O", 0.9825, 0.518, 0.6418], ["O", 0.6644, 0.4735, 0.9113], ["Zr", 0.9656, 0.4672, 0.8658], ["O", 0.3403, 0.0212, 0.6899], ["O", 0.1688, 0.9186, 0.8035], ["O", 0.3537, 0.7411, 0.7431], ["Zr", 0.8557, 0.0284, 0.9332], ["O", 0.1552, 0.2788, 0.8599], ["O", 0.3345, 0.6608, 0.644], ["Zr", 0.7193, 0.5444, 0.8265], ["O", 0.557, 0.1302, 0.854], ["O", 0.4489, 0.8193, 0.847], ["O", 0.6019, 0.3411, 0.7478], ["Zr", 0.1008, 0.421, 0.7951], ["O", 0.0319, 0.2067, 0.7921], ["Ca", 0.1656, 0.6216, 0.9307], ["O", 0.6654, 0.3518, 0.9609], ["O", 0.0531, 0.8595, 0.6869], ["Zr", 0.8401, 0.4733, 0.9353], ["O", 0.8613, 0.6573, 0.9605], ["Zr", 0.9923, 0.1432, 0.8356], ["Zr", 0.991, 0.6787, 0.665], ["Zr", 0.2666, 0.7681, 0.8667], ["O", 0.7036, 0.9373, 0.7907], ["O", 0.2624, 0.1817, 0.8066], ["O", 0.0464, 0.0636, 0.7025], ["O", 0.5811, 0.7121, 0.7571], ["Zr", 0.3551, 0.008, 0.9332], ["O", 0.9912, 0.3593, 0.8338], ["Zr", 0.759, 0.7961, 0.7841], ["O", 0.5062, 0.5149, 0.6422], ["O", 0.3555, 0.1721, 0.6416], ["O", 0.4751, 0.9803, 0.6397], ["O", 0.0258, 0.1478, 0.9122], ["Zr", 0.6498, 0.2775, 0.7838], ["O", 0.278, 0.284, 0.6875], ["Zr", 0.111, 0.0446, 0.7789], ["O", 0.4954, 0.1831, 0.9114], ["Zr", 0.9998, 0.8249, 0.9344], ["O", 0.8258, 0.6658, 0.6399], ["O", 0.0594, 0.6688, 0.8484], ["O", 0.1622, 0.3566, 0.6405], ["O", 0.471, 0.8729, 0.6948], ["O", 0.6652, 0.9804, 0.9079], ["Ca", 0.4008, 0.3922, 0.7864], ["O", 0.1837, 0.5678, 0.8817], ["Ca", 0.3482, 0.4869, 0.8672], ["O", 0.1783, 0.4541, 0.6982], ["Ca", 0.5423, 0.1715, 0.6665], ["O", 0.354, 0.8416, 0.9073], ["O", 0.1775, 0.8428, 0.9588], ["Zr", 0.9807, 0.6721, 0.7737], ["O", 0.3634, 0.2039, 0.8599], ["Zr", 0.8129, 0.0941, 0.7575], ["O", 0.1528, 0.6797, 0.6911], ["O", 0.1777, 0.9862, 0.9129], ["Ca", 0.4527, 0.7413, 0.7932], ["Zr", 0.5577, 0.3047, 0.874], ["O", 0.5518, 0.3331, 0.8145], ["O", 0.2938, 0.5067, 0.809], ["Zr", 0.169, 0.5849, 0.7308], ["Zr", 0.6935, 0.6547, 0.8918], ["O", 0.4849, 0.4903, 0.9628], ["O", 0.0456, 0.0128, 0.8613], ["O", 0.7651, 0.4253, 0.8557], ["O", 0.5652, 0.4966, 0.8613], ["O", 0.798, 0.0652, 0.8508], ["Zr", 0.3192, 0.4675, 0.6665], ["O", 0.8175, 0.6794, 0.7499], ["O", 0.6949, 0.8326, 0.642], ["O", 0.9861, 0.6568, 0.9126], ["O", 0.1679, 0.4214, 0.7523], ["O", 0.6318, 0.9948, 0.7376], ["Zr", 0.5126, 0.806, 0.9331], ["Zr", 0.9331, 0.8493, 0.7199], ["O", 0.8155, 0.254, 0.7767], ["O", 0.3573, 0.1626, 0.961], ["O", 0.4724, 0.081, 0.7876], ["O", 0.5293, 0.6831, 0.9009], ["Zr", 0.3316, 0.8268, 0.6655], ["Zr", 0.3612, 0.0892, 0.8236], ["O", 0.3509, 0.6704, 0.9586], ["O", 0.2291, 0.2039, 0.751], ["O", 0.9746, 0.9687, 0.9608]]}, "structure_after_r2scan": {"lattice_angstrom": [[9.567, 5.524, 0.0], [-9.567, 5.524, 0.0], [0.0, 0.0, 46.611]], "sites_fractional": [["Ga", 0.0005, 0.5013, 0.6037], ["Ga", 0.1655, 0.8336, 0.601], ["Ga", 0.0055, 0.0049, 0.6034], ["Ga", 0.1642, 0.3343, 0.6016], ["Ga", 0.3335, 0.6653, 0.6038], ["Ga", 0.3323, 0.1665, 0.6031], ["Ga", 0.5004, 0.5032, 0.6024], ["Ga", 0.6697, 0.8361, 0.6029], ["Ga", 0.495, 0.9966, 0.6018], ["Ga", 0.6684, 0.3358, 0.5937], ["Ga", 0.8319, 0.6699, 0.6007], ["Ga", 0.8339, 0.1703, 0.6054], ["N", 0.1674, 0.666, 0.5888], ["N", 0.3312, 0.0006, 0.5876], ["N", 0.1696, 0.1705, 0.5881], ["N", 0.3344, 0.5015, 0.5883], ["N", 0.501, 0.8323, 0.5889], ["N", 0.4999, 0.3358, 0.5885], ["N", 0.6652, 0.668, 0.5878], ["N", 0.8363, 0.0047, 0.5897], ["N", 0.665, 0.1655, 0.5888], ["N", 0.8354, 0.5035, 0.5876], ["N", 0.9997, 0.8358, 0.5881], ["N", 0.9965, 0.3348, 0.5887], ["Ga", 0.1673, 0.6664, 0.5469], ["Ga", 0.3328, 0.0001, 0.5463], ["Ga", 0.1667, 0.167, 0.5466], ["Ga", 0.3332, 0.5006, 0.5467], ["Ga", 0.4999, 0.8321, 0.5469], ["Ga", 0.4974, 0.3336, 0.5457], ["Ga", 0.6661, 0.6672, 0.5463], ["Ga", 0.8342, 0.0009, 0.5474], ["Ga", 0.6669, 0.164, 0.546], ["Ga", 0.8363, 0.5027, 0.5454], ["Ga", 0.0005, 0.8348, 0.5464], ["Ga", 0.9992, 0.3334, 0.547], ["N", 0.0, 0.5, 0.5325], ["N", 0.1667, 0.8333, 0.5325], ["N", 0.0, 0.0, 0.5325], ["N", 0.1667, 0.3333, 0.5325], ["N", 0.3333, 0.6667, 0.5325], ["N", 0.3333, 0.1667, 0.5325], ["N", 0.5, 0.5, 0.5325], ["N", 0.6667, 0.8333, 0.5325], ["N", 0.5, 0.0, 0.5325], ["N", 0.6667, 0.3333, 0.5325], ["N", 0.8333, 0.6667, 0.5325], ["N", 0.8333, 0.1667, 0.5325], ["Ga", 0.0, 0.5, 0.4905], ["Ga", 0.1667, 0.8333, 0.4905], ["Ga", 0.0, 0.0, 0.4905], ["Ga", 0.1667, 0.3333, 0.4905], ["Ga", 0.3333, 0.6667, 0.4905], ["Ga", 0.3333, 0.1667, 0.4905], ["Ga", 0.5, 0.5, 0.4905], ["Ga", 0.6667, 0.8333, 0.4905], ["Ga", 0.5, 0.0, 0.4905], ["Ga", 0.6667, 0.3333, 0.4905], ["Ga", 0.8333, 0.6667, 0.4905], ["Ga", 0.8333, 0.1667, 0.4905], ["N", 0.1667, 0.6667, 0.4768], ["N", 0.3333, 1.0, 0.4768], ["N", 0.1667, 0.1667, 0.4768], ["N", 0.3333, 0.5, 0.4768], ["N", 0.5, 0.8333, 0.4768], ["N", 0.5, 0.3333, 0.4768], ["N", 0.6667, 0.6667, 0.4768], ["N", 0.8333, 1.0, 0.4768], ["N", 0.6667, 0.1667, 0.4768], ["N", 0.8333, 0.5, 0.4768], ["N", 0.0, 0.8333, 0.4768], ["N", 1.0, 0.3333, 0.4768], ["Ga", 0.1667, 0.6667, 0.4348], ["Ga", 0.3333, 1.0, 0.4348], ["Ga", 0.1667, 0.1667, 0.4348], ["Ga", 0.3333, 0.5, 0.4348], ["Ga", 0.5, 0.8333, 0.4348], ["Ga", 0.5, 0.3333, 0.4348], ["Ga", 0.6667, 0.6667, 0.4348], ["Ga", 0.8333, 1.0, 0.4348], ["Ga", 0.6667, 0.1667, 0.4348], ["Ga", 0.8333, 0.5, 0.4348], ["Ga", 0.0, 0.8333, 0.4348], ["Ga", 1.0, 0.3333, 0.4348], ["N", 0.0, 0.5, 0.4211], ["N", 0.1667, 0.8333, 0.4211], ["N", 0.0, 0.0, 0.4211], ["N", 0.1667, 0.3333, 0.4211], ["N", 0.3333, 0.6667, 0.4211], ["N", 0.3333, 0.1667, 0.4211], ["N", 0.5, 0.5, 0.4211], ["N", 0.6667, 0.8333, 0.4211], ["N", 0.5, 0.0, 0.4211], ["N", 0.6667, 0.3333, 0.4211], ["N", 0.8333, 0.6667, 0.4211], ["N", 0.8333, 0.1667, 0.4211], ["Ga", 0.0, 0.5, 0.3791], ["Ga", 0.1667, 0.8333, 0.3791], ["Ga", 0.0, 0.0, 0.3791], ["Ga", 0.1667, 0.3333, 0.3791], ["Ga", 0.3333, 0.6667, 0.3791], ["Ga", 0.3333, 0.1667, 0.3791], ["Ga", 0.5, 0.5, 0.3791], ["Ga", 0.6667, 0.8333, 0.3791], ["Ga", 0.5, 0.0, 0.3791], ["Ga", 0.6667, 0.3333, 0.3791], ["Ga", 0.8333, 0.6667, 0.3791], ["Ga", 0.8333, 0.1667, 0.3791], ["N", 0.1667, 0.6667, 0.3653], ["N", 0.3333, 1.0, 0.3653], ["N", 0.1667, 0.1667, 0.3653], ["N", 0.3333, 0.5, 0.3653], ["N", 0.5, 0.8333, 0.3653], ["N", 0.5, 0.3333, 0.3653], ["N", 0.6667, 0.6667, 0.3653], ["N", 0.8333, 1.0, 0.3653], ["N", 0.6667, 0.1667, 0.3653], ["N", 0.8333, 0.5, 0.3653], ["N", 0.0, 0.8333, 0.3653], ["N", 1.0, 0.3333, 0.3653], ["H", 0.3333, 1.0, 0.3435], ["H", 0.1667, 0.1667, 0.3435], ["H", 0.3333, 0.5, 0.3435], ["H", 0.5, 0.8333, 0.3435], ["H", 0.6667, 0.6667, 0.3435], ["H", 0.6667, 0.1667, 0.3435], ["H", 0.8333, 0.5, 0.3435], ["H", 0.0, 0.8333, 0.3435], ["H", 1.0, 0.3333, 0.3435], ["Ga", 0.002, 0.5019, 0.9991], ["Ga", 0.1691, 0.8363, 0.9988], ["Ga", 0.9952, 0.9962, 0.9997], ["Ga", 0.1673, 0.3332, 0.0077], ["Ga", 0.3337, 0.6669, 0.9965], ["Ga", 0.3382, 0.1665, 0.0007], ["Ga", 0.503, 0.5035, 0.0013], ["Ga", 0.6687, 0.8361, 0.9988], ["Ga", 0.4998, 0.9961, 0.9984], ["Ga", 0.668, 0.3356, 0.9995], ["Ga", 0.8374, 0.6662, 0.0], ["Ga", 0.8335, 0.1661, 0.9994], ["N", 0.1696, 0.6687, 0.0122], ["N", 0.3362, 0.9999, 0.0138], ["N", 0.1671, 0.1643, 0.013], ["N", 0.3334, 0.5026, 0.014], ["N", 0.4992, 0.8301, 0.013], ["N", 0.5014, 0.3349, 0.0145], ["N", 0.6717, 0.6708, 0.0132], ["N", 0.833, 0.0005, 0.0143], ["N", 0.6655, 0.1658, 0.0124], ["N", 0.8357, 0.4991, 0.0142], ["N", 0.003, 0.8347, 0.014], ["N", 0.0004, 0.3344, 0.0141], ["Ga", 0.1676, 0.6674, 0.0545], ["Ga", 0.3339, 0.9991, 0.0553], ["Ga", 0.1665, 0.164, 0.0561], ["Ga", 0.3353, 0.5031, 0.0562], ["Ga", 0.4998, 0.833, 0.0548], ["Ga", 0.5009, 0.3336, 0.0558], ["Ga", 0.6686, 0.6685, 0.0552], ["Ga", 0.8327, 0.9996, 0.0555], ["Ga", 0.6657, 0.1662, 0.0547], ["Ga", 0.8335, 0.4999, 0.0555], ["Ga", 0.0006, 0.8331, 0.0554], ["Ga", 0.9977, 0.3336, 0.0563], ["N", 0.0, 0.5, 0.0695], ["N", 0.1667, 0.8333, 0.0695], ["N", 0.0, 0.0, 0.0695], ["N", 0.1667, 0.3333, 0.0695], ["N", 0.3333, 0.6667, 0.0695], ["N", 0.3333, 0.1667, 0.0695], ["N", 0.5, 0.5, 0.0695], ["N", 0.6667, 0.8333, 0.0695], ["N", 0.5, 0.0, 0.0695], ["N", 0.6667, 0.3333, 0.0695], ["N", 0.8333, 0.6667, 0.0695], ["N", 0.8333, 0.1667, 0.0695], ["Ga", 0.0, 0.5, 0.1114], ["Ga", 0.1667, 0.8333, 0.1114], ["Ga", 0.0, 0.0, 0.1114], ["Ga", 0.1667, 0.3333, 0.1114], ["Ga", 0.3333, 0.6667, 0.1114], ["Ga", 0.3333, 0.1667, 0.1114], ["Ga", 0.5, 0.5, 0.1114], ["Ga", 0.6667, 0.8333, 0.1114], ["Ga", 0.5, 0.0, 0.1114], ["Ga", 0.6667, 0.3333, 0.1114], ["Ga", 0.8333, 0.6667, 0.1114], ["Ga", 0.8333, 0.1667, 0.1114], ["N", 0.1667, 0.6667, 0.1252], ["N", 0.3333, 1.0, 0.1252], ["N", 0.1667, 0.1667, 0.1252], ["N", 0.3333, 0.5, 0.1252], ["N", 0.5, 0.8333, 0.1252], ["N", 0.5, 0.3333, 0.1252], ["N", 0.6667, 0.6667, 0.1252], ["N", 0.8333, 1.0, 0.1252], ["N", 0.6667, 0.1667, 0.1252], ["N", 0.8333, 0.5, 0.1252], ["N", 0.0, 0.8333, 0.1252], ["N", 1.0, 0.3333, 0.1252], ["Ga", 0.1667, 0.6667, 0.1672], ["Ga", 0.3333, 1.0, 0.1672], ["Ga", 0.1667, 0.1667, 0.1672], ["Ga", 0.3333, 0.5, 0.1672], ["Ga", 0.5, 0.8333, 0.1672], ["Ga", 0.5, 0.3333, 0.1672], ["Ga", 0.6667, 0.6667, 0.1672], ["Ga", 0.8333, 1.0, 0.1672], ["Ga", 0.6667, 0.1667, 0.1672], ["Ga", 0.8333, 0.5, 0.1672], ["Ga", 0.0, 0.8333, 0.1672], ["Ga", 1.0, 0.3333, 0.1672], ["N", 0.0, 0.5, 0.1809], ["N", 0.1667, 0.8333, 0.1809], ["N", 0.0, 0.0, 0.1809], ["N", 0.1667, 0.3333, 0.1809], ["N", 0.3333, 0.6667, 0.1809], ["N", 0.3333, 0.1667, 0.1809], ["N", 0.5, 0.5, 0.1809], ["N", 0.6667, 0.8333, 0.1809], ["N", 0.5, 0.0, 0.1809], ["N", 0.6667, 0.3333, 0.1809], ["N", 0.8333, 0.6667, 0.1809], ["N", 0.8333, 0.1667, 0.1809], ["Ga", 0.0, 0.5, 0.2229], ["Ga", 0.1667, 0.8333, 0.2229], ["Ga", 0.0, 0.0, 0.2229], ["Ga", 0.1667, 0.3333, 0.2229], ["Ga", 0.3333, 0.6667, 0.2229], ["Ga", 0.3333, 0.1667, 0.2229], ["Ga", 0.5, 0.5, 0.2229], ["Ga", 0.6667, 0.8333, 0.2229], ["Ga", 0.5, 0.0, 0.2229], ["Ga", 0.6667, 0.3333, 0.2229], ["Ga", 0.8333, 0.6667, 0.2229], ["Ga", 0.8333, 0.1667, 0.2229], ["N", 0.1667, 0.6667, 0.2366], ["N", 0.3333, 1.0, 0.2366], ["N", 0.1667, 0.1667, 0.2366], ["N", 0.3333, 0.5, 0.2366], ["N", 0.5, 0.8333, 0.2366], ["N", 0.5, 0.3333, 0.2366], ["N", 0.6667, 0.6667, 0.2366], ["N", 0.8333, 1.0, 0.2366], ["N", 0.6667, 0.1667, 0.2366], ["N", 0.8333, 0.5, 0.2366], ["N", 0.0, 0.8333, 0.2366], ["N", 1.0, 0.3333, 0.2366], ["H", 0.3333, 1.0, 0.2585], ["H", 0.1667, 0.1667, 0.2585], ["H", 0.3333, 0.5, 0.2585], ["H", 0.5, 0.8333, 0.2585], ["H", 0.6667, 0.6667, 0.2585], ["H", 0.6667, 0.1667, 0.2585], ["H", 0.8333, 0.5, 0.2585], ["H", 0.0, 0.8333, 0.2585], ["H", 1.0, 0.3333, 0.2585], ["Zr", 0.1903, 0.0691, 0.6725], ["O", 0.1551, 0.8209, 0.6408], ["O", 0.9124, 0.3982, 0.9052], ["O", 0.1151, 0.604, 0.7786], ["Zr", 0.6684, 0.6747, 0.6668], ["O", 0.3428, 0.3513, 0.9097], ["O", 0.6084, 0.6239, 0.8071], ["O", 0.8548, 0.1667, 0.9613], ["O", 0.9514, 0.9675, 0.8126], ["O", 0.9244, 0.2045, 0.7211], ["O", 0.8907, 0.7285, 0.8061], ["Ca", 0.8575, 0.0238, 0.6688], ["O", 0.2397, 0.933, 0.8556], ["O", 0.8212, 0.7201, 0.8574], ["Zr", 0.4851, 0.3559, 0.9388], ["O", 0.8402, 0.8482, 0.9135], ["Ca", 0.9324, 0.3476, 0.6762], ["O", 0.8061, 0.6356, 0.6941], ["Zr", 0.1332, 0.2621, 0.7214], ["O", 0.6642, 0.8557, 0.9594], ["O", 0.8228, 0.1779, 0.6442], ["O", 0.0792, 0.8649, 0.7512], ["O", 0.7302, 0.3506, 0.6919], ["Ca", 0.4005, 0.9708, 0.7358], ["O", 0.493, 0.6139, 0.693], ["Zr", 0.1844, 0.1707, 0.8906], ["O", 0.9043, 0.964, 0.7549], ["O", 0.0349, 0.0257, 0.6422], ["O", 0.8046, 0.4855, 0.7931], ["O", 0.4747, 0.9652, 0.959], ["Zr", 0.5529, 0.7869, 0.7213], ["O", 0.9511, 0.5404, 0.7349], ["Zr", 0.0262, 0.8565, 0.8407], ["O", 0.7452, 0.8377, 0.7004], ["Zr", 0.6042, 0.9922, 0.8684], ["Zr", 0.7531, 0.4751, 0.7238], ["O", 0.999, 0.4893, 0.9599], ["O", 0.977, 0.5148, 0.6424], ["O", 0.66, 0.4732, 0.9113], ["Zr", 0.9668, 0.4743, 0.865], ["O", 0.3345, 0.0196, 0.6899], ["O", 0.1676, 0.9284, 0.8049], ["O", 0.3483, 0.7389, 0.7439], ["Zr", 0.8522, 0.0357, 0.9329], ["O", 0.1481, 0.2846, 0.8605], ["O", 0.3321, 0.6627, 0.644], ["Zr", 0.7195, 0.5488, 0.8278], ["O", 0.5492, 0.1288, 0.8553], ["O", 0.4386, 0.8177, 0.8468], ["O", 0.5938, 0.3468, 0.7501], ["Zr", 0.1027, 0.4218, 0.7953], ["O", 0.0251, 0.2063, 0.7924], ["Ca", 0.1186, 0.436, 0.9262], ["O", 0.6707, 0.3632, 0.9605], ["O", 0.0471, 0.859, 0.6868], ["Zr", 0.8479, 0.4917, 0.9354], ["O", 0.8695, 0.6647, 0.9614], ["Zr", 0.9812, 0.1445, 0.8367], ["Zr", 0.9867, 0.6773, 0.6657], ["Zr", 0.2631, 0.7712, 0.8687], ["O", 0.6978, 0.9345, 0.791], ["O", 0.2636, 0.1907, 0.8066], ["O", 0.0398, 0.0626, 0.7024], ["O", 0.5745, 0.7085, 0.7577], ["Zr", 0.3519, 0.012, 0.9334], ["O", 0.9887, 0.3638, 0.833], ["Zr", 0.7538, 0.7938, 0.7843], ["O", 0.5037, 0.5147, 0.6425], ["O", 0.3496, 0.171, 0.6418], ["O", 0.473, 0.9827, 0.6404], ["O", 0.0344, 0.182, 0.9153], ["Zr", 0.6429, 0.2775, 0.7855], ["O", 0.2743, 0.2838, 0.688], ["Zr", 0.1074, 0.0491, 0.7804], ["O", 0.4883, 0.1912, 0.9116], ["Zr", 0.0011, 0.8354, 0.9346], ["O", 0.8227, 0.6646, 0.64], ["O", 0.0575, 0.6732, 0.8492], ["O", 0.1664, 0.3572, 0.6401], ["O", 0.4604, 0.865, 0.6957], ["O", 0.6681, 0.9896, 0.909], ["Ca", 0.4062, 0.3987, 0.7855], ["O", 0.185, 0.5673, 0.8817], ["Ca", 0.3524, 0.4937, 0.8634], ["O", 0.1709, 0.4525, 0.6982], ["Ca", 0.5336, 0.1743, 0.6672], ["O", 0.3789, 0.8702, 0.9047], ["O", 0.1764, 0.8655, 0.9596], ["Zr", 0.9724, 0.6675, 0.7743], ["O", 0.3581, 0.2126, 0.8614], ["Zr", 0.8074, 0.0928, 0.7582], ["O", 0.1483, 0.6803, 0.6916], ["O", 0.1758, 0.9953, 0.9128], ["Ca", 0.4499, 0.7477, 0.7944], ["Zr", 0.557, 0.3089, 0.874], ["O", 0.5501, 0.3327, 0.8173], ["O", 0.2955, 0.5095, 0.8094], ["Zr", 0.1633, 0.5841, 0.7313], ["Zr", 0.7037, 0.6639, 0.8932], ["O", 0.4898, 0.4996, 0.9629], ["O", 0.037, 0.0188, 0.8628], ["O", 0.766, 0.4274, 0.8569], ["O", 0.5689, 0.5032, 0.8622], ["O", 0.7876, 0.0666, 0.8518], ["Zr", 0.3154, 0.4676, 0.6673], ["O", 0.8111, 0.6766, 0.7501], ["O", 0.6921, 0.8309, 0.6422], ["O", 0.9474, 0.6664, 0.9092], ["O", 0.167, 0.4221, 0.7524], ["O", 0.6273, 0.9907, 0.7378], ["Zr", 0.501, 0.8029, 0.9333], ["Zr", 0.931, 0.8501, 0.7208], ["O", 0.8033, 0.2497, 0.7767], ["O", 0.3614, 0.1711, 0.9614], ["O", 0.4673, 0.0827, 0.789], ["O", 0.5386, 0.6947, 0.9007], ["Zr", 0.3273, 0.8268, 0.6657], ["Zr", 0.3567, 0.094, 0.825], ["O", 0.3396, 0.6583, 0.9568], ["O", 0.2218, 0.2009, 0.7508], ["O", 0.97, 0.975, 0.9609]]}, "definitions": "The barrier for holes is the channel's valence edge less the insulator's, and that for electrons is the insulator's conduction edge less the channel's. By our own rule, the glass's valence edge passes over one filled level for every 20 anions, which in oxides usually puts it 0.2 to 0.7 eV under the highest, and with nitrogen can put it further. Its conduction edge passes over up to as many empty levels that are spread over fewer than ten atoms.", "run_times": ["r²SCAN and HSE06 on the channel's crystal (4 atoms): 11 s on 16 vCPUs (Intel Xeon).", "melt, quench and vibrations of the glass with PET-MAD, 6 runs (98 atoms): 1,842 to 2,009 s each on 4 vCPUs (AMD EPYC).", "r²SCAN relaxation of the glass in the DFT code, 6 runs (98 atoms): 168 to 707 s each on 16 vCPUs (AMD EPYC, Intel Xeon).", "levels of the glass in the DFT code, once with HSE06 and twice with dielectric-dependent PBE0, 6 runs (98 atoms): 200 to 255 s each on 16 vCPUs (AMD EPYC).", "melt and quench of the insulator on the channel with PET-MAD, 10 runs (289 atoms): 650 to 1,430 s each on 16 vCPUs (AMD EPYC, Intel Xeon).", "r²SCAN relaxation of the stack in the DFT code, 10 runs (379 atoms): 449 to 1,597 s each on 16 vCPUs (AMD EPYC, Intel Xeon)."]}